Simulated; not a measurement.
{"formula": "Y2Ir3ZnGa4", "space_group": "P-4m2", "property": "optical response and colour of a metal", "method": {"name": "r²SCAN", "program": "dft", "known_error": "In our tests on 21 metals, its reflectance near 633 nm missed the measured one by 4 percentage points in the median, but by 19 to 28 in copper, TiN and AuAl₂, and in an earlier test by 38 in VN."}, "notes": ["The spectrum is that of independent particles, without local fields or spin–orbit coupling. The free electrons' damping isn't calculated, but taken as 0.1 eV. The transitions between bands are smeared by 0.1 eV, and their lifetimes, which would smooth peaks and dips, are left out.", "A reflectance is a flat surface's at normal incidence, and the colour is that of its mirror reflection in daylight. They and ε are means over polarisations. The film is free-standing and has that mean ε, and the sunlight is AM1.5G. The sphere is far smaller than the wavelength, and a value for a range is a mean over photon energy. The dip is the lowest clear local minimum from 390 to 750 nm, and its place is only rough.", "The lowest plasmon is taken as the first energy at which ε₁ rises through zero with an ε₂ under 2, or under 5 if that zero is sharp. The strongest peak of energy loss can lie far higher. Over 8 eV ε₁ often grazes zero, so the plasmon can be many eV wide, and another zero could have counted. Its energy hasn't been tested against measurement."], "values": {"unscreened_plasma_energy_of_free_electrons_eV": 4.44, "least_unscreened_plasma_energy_over_polarisations_eV": 2.46, "polarisation_of_plasmon_and_onset": "across c", "lowest_plasmon_eV": 15.02, "interband_onset_eV": null, "reflectance_percent": {"450 nm": 54, "550 nm": 50, "633 nm": 60, "650 nm": 61}, "permittivity_at_633_nm": {"ε1": -6.8, "ε2": 15}, "dip_in_reflectance": {"wavelength_nm": 520, "reflectance_percent": 49}, "interband_ε2": {"0.5 eV": 72, "0.75 eV": 59, "1 eV": 38, "1.25 eV": 27, "1.5 eV": 24, "2 eV": 14, "3 eV": 11, "5 eV": 8.3}, "plasmonic_quality_−ε1/ε2_at_633_nm": 0.45, "colour_CIELAB": {"L*": 78, "a*": 7, "b*": 0, "C*": 7}, "sunlight_absorbed_by_an_opaque_piece_percent": 37, "daylight_through_a_10_nm_film_percent": 32, "width_of_hyperbolic_range_eV": 0.0, "absorption_of_a_small_sphere_in_water_um2_per_um3": {"400 to 700 nm": 20, "700 to 1350 nm": 4.9}, "mean_interband_ε2_from_800_to_2500_nm": 42}, "structure": {"cell": {"a": 4.013, "c": 11.086}, "sites": [["Y", "2g", 0, 0.5, 0.2565], ["Ir", "1a", 0, 0, 0], ["Ir", "2g", 0, 0.5, 0.6391], ["Zn", "1b", 0.5, 0.5, 0], ["Ga", "1c", 0.5, 0.5, 0.5], ["Ga", "1d", 0, 0, 0.5], ["Ga", "2g", 0, 0.5, 0.8636]], "relaxed_in": "r²SCAN", "starting_structure": "a calculated one from the Alexandria database"}, "ground_state": {"method": "r²SCAN", "program": "dft", "energy_above_hull_meV_per_atom": 80, "magnetic_order": "none"}, "notes_on_the_results": {"notes": ["The free electrons' plasma energy is 4.44 eV (5.2 across c and 2.5 along c). The plasmon is given for light polarised across c, where the crystal conducts best. That polarisation's ε₁ first rises through zero at 3.85 eV, but with an ε₂ of 6.6 that is too damped to count as a plasmon. The lowest zero that is sharp, or has little loss, is the plasmon at 15.02 eV.", "For light polarised across c, the ε₂ of the transitions between bands is already over 1 at 0.3 eV, the lowest energy that is looked at, so no onset is given. A clear window, in which it stays under 1 just above the plasmon, is looked for only where the plasmon lies under 5 eV.", "At 633 nm, depending on the polarisation, it reflects 61% across c and 58% along c, a contrast of 3 points.", "The absorption of a small sphere of it in water has no strong, clear peak between 0.5 and 5 eV, but rises to 57 μm² per μm³ by 5 eV. The sphere's plasmon needs ε₁ near −3.5 and a small ε₂.", "From 5.82 eV to 6.99 eV, ε₁ is negative for one polarisation and positive for another, and that is the widest of several such stretches. But to count as hyperbolic it has to be larger in size than ε₂ in both, and no such range is 0.05 eV wide. Within that stretch it comes nearest at 6.34 eV, where ε is 0.71 + 6.0i across c and −0.75 + 6.3i along c."]}, "run_times": {"this_property": ["r²SCAN single point with independent-particle optics (10 atoms, 324 k-points, 162-point k-mesh for the optics, 151 bands, k·p interpolation between the k-points): 1.9 min on 4 vCPUs (AMD EPYC)."]}}